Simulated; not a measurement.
{"formula": "LaRh", "space_group": "Cmcm", "property": "relaxed structure and ground state", "method": {"name": "r²SCAN+D3", "program": "dft", "in_general": "The crystal is relaxed with density functional theory in a plane-wave PAW code, using r²SCAN+D3, with spin. That is r²SCAN, a meta-GGA functional, with the D3(BJ) correction for dispersion forces. DFT starts from a learned potential's guess (PET-MAD or PET-OMat) where that lies near the starting structure, and from the starting structure too where the guess goes far. A few collinear magnetic orders are tried wherever a moment survives, and the relaxation keeps the starting symmetry unless such an order lowers it. All this is at 0 K, for perfectly ordered crystals, without zero-point energy, spin–orbit coupling or a Hubbard U. D3 adds an attraction between pairs of atoms, whose strength goes by their elements and their numbers of neighbours. It is used with Becke–Johnson damping and without its three-body term. D4 has one, but its pair terms differ too, since they depend on charges and have other fitted numbers. In the binding between layers, chains or molecules, that difference outweighed the triples in about half of 38 crystals that we compared. For some elements the pairs' strength can change abruptly with the number of neighbours, which put steps of up to 75 meV per atom in the energies of their measured crystals as we scaled the cells. Such steps turned up with Cr, Mn, Fe, Co, Ni, Ge, Mo, Tc, Ru, Pd, In, Sn, W, Re, Tl and Pb, though seldom with some of them."}, "values": {"volume_Å3_per_atom": 23.11, "density_g_per_cm3": 8.69, "formation_energy_eV_per_atom": -0.757, "band_gap_eV": 0.0, "magnetic_order": "none"}, "structure": {"cell": {"a": 3.948, "b": 11.366, "c": 4.12}, "sites": [["La", "4c", 0, 0.1389, 0.25], ["Rh", "4c", 0, 0.4109, 0.25]], "relaxed_in": "r²SCAN+D3", "starting_structure": "a calculated one from the Materials Project", "before_relaxation": {"space_group": "Cmcm", "cell": {"a": 3.965, "b": 11.485, "c": 4.148}, "sites": [["La", "4c", 0, 0.1386, 0.25], ["Rh", "4c", 0, 0.4116, 0.25]]}}, "notes_on_the_results": {"notes": ["Relaxed LaRh: space group Cmcm, 4 atoms in the primitive cell, 23.11 Å³ per atom, 8.69 g/cm³", "Neighbours: La has 7 Rh (4 at 2.91, 1 at 3.09 and 2 at 3.26 Å) and 8 La (2 at 3.77, 4 at 3.81 and 2 at 3.95 Å). Rh has 2 Rh at 2.89 Å and 7 La (4 at 2.91, 1 at 3.09 and 2 at 3.26 Å).", "Formation energy: −0.757 eV per atom, from double hcp La (space group P6_3/mmc) and fcc Rh (space group Fm-3m).", "Magnetism: no moments. No lower state came from starting with parallel spins.", "Band gap (r²SCAN+D3): none, so it is a metal. The density of states at the Fermi level, averaged over about 0.1 eV, is 0.36 per eV per atom."]}, "run_times": {"this_calculation": ["r²SCAN+D3 single point, 4 runs (4 atoms): from 4 s (324 k-points, light settings) to 7 s (324 k-points, spin-polarised, light settings) on 4 vCPUs (AMD EPYC), summing to 22 s.", "r²SCAN+D3 relaxation (4 atoms, 400 k-points, 7 steps): 17 s on 4 vCPUs (AMD EPYC).", "r²SCAN+D3 relaxation (4 atoms, 2,304 k-points, 6 steps): 16 s on 16 vCPUs (AMD EPYC).", "r²SCAN+D3 single point with band energies (4 atoms, 480 k-points, bands at 358 k-points): 10 s on 4 vCPUs (AMD EPYC).", "s-dftd3, D3 dispersion energies at several volumes (4 atoms): 1 s on 4 vCPUs (AMD EPYC).", "Together these used 7.6 vCPU-minutes."]}}